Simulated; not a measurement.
{"series": "on hydroxylated wurtzite ZnO(10-10), with 3.0 terminal OH, 3.0 bridging OH and 3.0 H₂O per nm²: MMe₃ binds at O–H and loses Me as CH₄", "what_changes": "the central atom M", "about": "These values are gathered from the members' own records, and the series may have further members that aren't given here. A pair of members is compared in the methods that have both. The methods disagree on it if two put it in opposite orders, each by more than any stated margin, and it's otherwise too close to tell if one is within that margin. Signs are counted likewise. A percentage is null where the mean size is within the margin. Agreement between methods doesn't show that they're right.", "quantities": [{"quantity": "the barrier from the lowest earlier minimum on the surface to the saddle, in eV", "methods_and_checks": ["Plane-wave PAW DFT on slabs in the DFT code, with no zero-point terms. A learned potential proposed the structures, r²SCAN+rVV10 converged them, and any other method is a single point on those. This sort of step missed our check against measurements. Against 4 measured apparent activation energies, of silanes with silica's OH and of water with Al–CH₃, with zero-point terms added, r²SCAN+rVV10 was off by 0.27 eV on average (31% of their mean size), and too low in 2. On the same structures the error was 0.26 eV (30%) in HSE06-D3(BJ), 0.28 eV (33%) in rev-vdW-DF2, 0.48 eV (56%) in RPBE. Of 5 differences over 0.3 eV between those cases, r²SCAN+rVV10 had the right sign in 3, and was off by 0.45 eV (55%) on average. One reference was measured in supercritical CO₂, and one is our slope through two measured rates. No barrier of a metal precursor, or on a nitride, was checked. As a rough test of energies, one molecule's ligand exchanges in r²SCAN+rVV10 released this share of a whole cycle's measured heat, which includes the film's condensation: 72% for Al₂O₃. RPBE has no dispersion term, so can put a state that dispersion binds, as it does a large adsorbed molecule, far too high. The methods' agreement is therefore also counted without it."], "members": [{"member": "Al (monomer)", "r²SCAN+rVV10": 0.53, "HSE06-D3(BJ)": 0.59, "rev-vdW-DF2": 0.46, "RPBE": 0.37, "ωB97M-V": 0.68}, {"member": "Ga", "r²SCAN+rVV10": 0.69, "HSE06-D3(BJ)": 0.76, "rev-vdW-DF2": 0.62, "RPBE": 0.58, "ωB97M-V": 0.85}, {"member": "In", "note": "Its own record lists a doubt.", "r²SCAN+rVV10": 0.58, "HSE06-D3(BJ)": 0.68, "rev-vdW-DF2": 0.56, "RPBE": 0.5}], "agreement": {"margin": 0.03, "all methods but RPBE": {"on_each_member's_sign": {"agree": 3, "disagree": 0}, "on_each_pair's_order": {"agree": 3, "disagree": 0}}, "all methods": {"on_each_member's_sign": {"agree": 3, "disagree": 0}, "on_each_pair's_order": {"agree": 3, "disagree": 0}}, "HSE06-D3(BJ) against r²SCAN+rVV10": {"on_each_member's_sign": {"agree": 3, "disagree": 0}, "on_each_pair's_order": {"agree": 3, "disagree": 0}, "mean_difference": 0.0767, "mean_absolute_difference_as_percent_of_the_mean_size": 12.8, "mean_absolute_difference_in_changes_between_members_as_percent_of_their_mean_size": 25.0}, "rev-vdW-DF2 against r²SCAN+rVV10": {"on_each_member's_sign": {"agree": 3, "disagree": 0}, "on_each_pair's_order": {"agree": 3, "disagree": 0}, "mean_difference": -0.0533, "mean_absolute_difference_as_percent_of_the_mean_size": 8.9, "mean_absolute_difference_in_changes_between_members_as_percent_of_their_mean_size": 31.3}, "ωB97M-V against r²SCAN+rVV10": {"on_each_member's_sign": {"agree": 2, "disagree": 0}, "on_each_pair's_order": {"agree": 1, "disagree": 0}, "mean_difference": 0.155, "mean_absolute_difference_as_percent_of_the_mean_size": 25.4, "mean_absolute_difference_in_changes_between_members_as_percent_of_their_mean_size": 6.3}, "RPBE against r²SCAN+rVV10": {"on_each_member's_sign": {"agree": 3, "disagree": 0}, "on_each_pair's_order": {"agree": 3, "disagree": 0}, "mean_difference": -0.117, "mean_absolute_difference_as_percent_of_the_mean_size": 19.4, "mean_absolute_difference_in_changes_between_members_as_percent_of_their_mean_size": 50.0}}}, {"quantity": "the largest rise on the whole way from the reactants to the products, any desorption included, in eV", "methods_and_checks": ["Plane-wave PAW DFT on slabs in the DFT code, with no zero-point terms. A learned potential proposed the structures, r²SCAN+rVV10 converged them, and any other method is a single point on those. This sort of step missed our check against measurements. Against 4 measured apparent activation energies, of silanes with silica's OH and of water with Al–CH₃, with zero-point terms added, r²SCAN+rVV10 was off by 0.27 eV on average (31% of their mean size), and too low in 2. On the same structures the error was 0.26 eV (30%) in HSE06-D3(BJ), 0.28 eV (33%) in rev-vdW-DF2, 0.48 eV (56%) in RPBE. Of 5 differences over 0.3 eV between those cases, r²SCAN+rVV10 had the right sign in 3, and was off by 0.45 eV (55%) on average. One reference was measured in supercritical CO₂, and one is our slope through two measured rates. No barrier of a metal precursor, or on a nitride, was checked. As a rough test of energies, one molecule's ligand exchanges in r²SCAN+rVV10 released this share of a whole cycle's measured heat, which includes the film's condensation: 72% for Al₂O₃. RPBE has no dispersion term, so can put a state that dispersion binds, as it does a large adsorbed molecule, far too high. The methods' agreement is therefore also counted without it."], "members": [{"member": "Al (monomer)", "r²SCAN+rVV10": 0.53, "HSE06-D3(BJ)": 0.59, "rev-vdW-DF2": 0.46, "RPBE": 0.37, "ωB97M-V": 0.68}, {"member": "Ga", "r²SCAN+rVV10": 0.69, "HSE06-D3(BJ)": 0.76, "rev-vdW-DF2": 0.62, "RPBE": 0.76, "ωB97M-V": 0.85}, {"member": "In", "note": "Its own record lists a doubt.", "r²SCAN+rVV10": 0.58, "HSE06-D3(BJ)": 0.68, "rev-vdW-DF2": 0.56, "RPBE": 0.66}], "agreement": {"margin": 0.03, "all methods but RPBE": {"on_each_member's_sign": {"agree": 3, "disagree": 0}, "on_each_pair's_order": {"agree": 3, "disagree": 0}}, "all methods": {"on_each_member's_sign": {"agree": 3, "disagree": 0}, "on_each_pair's_order": {"agree": 3, "disagree": 0}}, "HSE06-D3(BJ) against r²SCAN+rVV10": {"on_each_member's_sign": {"agree": 3, "disagree": 0}, "on_each_pair's_order": {"agree": 3, "disagree": 0}, "mean_difference": 0.0767, "mean_absolute_difference_as_percent_of_the_mean_size": 12.8, "mean_absolute_difference_in_changes_between_members_as_percent_of_their_mean_size": 25.0}, "rev-vdW-DF2 against r²SCAN+rVV10": {"on_each_member's_sign": {"agree": 3, "disagree": 0}, "on_each_pair's_order": {"agree": 3, "disagree": 0}, "mean_difference": -0.0533, "mean_absolute_difference_as_percent_of_the_mean_size": 8.9, "mean_absolute_difference_in_changes_between_members_as_percent_of_their_mean_size": 31.3}, "ωB97M-V against r²SCAN+rVV10": {"on_each_member's_sign": {"agree": 2, "disagree": 0}, "on_each_pair's_order": {"agree": 1, "disagree": 0}, "mean_difference": 0.155, "mean_absolute_difference_as_percent_of_the_mean_size": 25.4, "mean_absolute_difference_in_changes_between_members_as_percent_of_their_mean_size": 6.3}, "RPBE against r²SCAN+rVV10": {"on_each_member's_sign": {"agree": 3, "disagree": 0}, "on_each_pair's_order": {"agree": 3, "disagree": 0}, "mean_difference": -0.00333, "mean_absolute_difference_as_percent_of_the_mean_size": 17.2, "mean_absolute_difference_in_changes_between_members_as_percent_of_their_mean_size": 150.0}}}, {"quantity": "the saddle's energy from the gas, in eV", "methods_and_checks": ["Plane-wave PAW DFT on slabs in the DFT code, with no zero-point terms. A learned potential proposed the structures, r²SCAN+rVV10 converged them, and any other method is a single point on those. This sort of step missed our check against measurements. Against 4 measured apparent activation energies, of silanes with silica's OH and of water with Al–CH₃, with zero-point terms added, r²SCAN+rVV10 was off by 0.27 eV on average (31% of their mean size), and too low in 2. On the same structures the error was 0.26 eV (30%) in HSE06-D3(BJ), 0.28 eV (33%) in rev-vdW-DF2, 0.48 eV (56%) in RPBE. Of 5 differences over 0.3 eV between those cases, r²SCAN+rVV10 had the right sign in 3, and was off by 0.45 eV (55%) on average. One reference was measured in supercritical CO₂, and one is our slope through two measured rates. No barrier of a metal precursor, or on a nitride, was checked. As a rough test of energies, one molecule's ligand exchanges in r²SCAN+rVV10 released this share of a whole cycle's measured heat, which includes the film's condensation: 72% for Al₂O₃. RPBE has no dispersion term, so can put a state that dispersion binds, as it does a large adsorbed molecule, far too high. The methods' agreement is therefore also counted without it."], "members": [{"member": "Al (monomer)", "r²SCAN+rVV10": -1.08, "HSE06-D3(BJ)": -0.98, "rev-vdW-DF2": -0.82, "RPBE": 0.03, "ωB97M-V": -0.9}, {"member": "Ga", "r²SCAN+rVV10": -0.36, "HSE06-D3(BJ)": -0.23, "rev-vdW-DF2": -0.13, "RPBE": 0.76, "ωB97M-V": -0.16}, {"member": "In", "note": "Its own record lists a doubt.", "r²SCAN+rVV10": -0.49, "HSE06-D3(BJ)": -0.35, "rev-vdW-DF2": -0.24, "RPBE": 0.66}], "agreement": {"margin": 0.03, "all methods but RPBE": {"on_each_member's_sign": {"agree": 3, "disagree": 0}, "on_each_pair's_order": {"agree": 3, "disagree": 0}}, "all methods": {"on_each_member's_sign": {"agree": 0, "disagree": 2, "too_close_to_tell": 1}, "on_each_pair's_order": {"agree": 3, "disagree": 0}}, "HSE06-D3(BJ) against r²SCAN+rVV10": {"on_each_member's_sign": {"agree": 3, "disagree": 0}, "on_each_pair's_order": {"agree": 3, "disagree": 0}, "mean_difference": 0.123, "mean_absolute_difference_as_percent_of_the_mean_size": 19.2, "mean_absolute_difference_in_changes_between_members_as_percent_of_their_mean_size": 5.6}, "rev-vdW-DF2 against r²SCAN+rVV10": {"on_each_member's_sign": {"agree": 3, "disagree": 0}, "on_each_pair's_order": {"agree": 3, "disagree": 0}, "mean_difference": 0.247, "mean_absolute_difference_as_percent_of_the_mean_size": 38.3, "mean_absolute_difference_in_changes_between_members_as_percent_of_their_mean_size": 4.2}, "ωB97M-V against r²SCAN+rVV10": {"on_each_member's_sign": {"agree": 2, "disagree": 0}, "on_each_pair's_order": {"agree": 1, "disagree": 0}, "mean_difference": 0.19, "mean_absolute_difference_as_percent_of_the_mean_size": 26.4, "mean_absolute_difference_in_changes_between_members_as_percent_of_their_mean_size": 2.8}, "RPBE against r²SCAN+rVV10": {"on_each_member's_sign": {"agree": 0, "disagree": 2, "too_close_to_tell": 1}, "on_each_pair's_order": {"agree": 3, "disagree": 0}, "mean_difference": 1.13, "mean_absolute_difference_as_percent_of_the_mean_size": 175.1, "mean_absolute_difference_in_changes_between_members_as_percent_of_their_mean_size": 5.6}}}, {"quantity": "the adsorption energy, in eV", "methods_and_checks": ["Plane-wave PAW DFT on slabs in the DFT code, with no zero-point terms. A learned potential proposed the structures, r²SCAN+rVV10 converged them, and any other method is a single point on those. This sort of step missed our check against measurements. Against 4 measured apparent activation energies, of silanes with silica's OH and of water with Al–CH₃, with zero-point terms added, r²SCAN+rVV10 was off by 0.27 eV on average (31% of their mean size), and too low in 2. On the same structures the error was 0.26 eV (30%) in HSE06-D3(BJ), 0.28 eV (33%) in rev-vdW-DF2, 0.48 eV (56%) in RPBE. Of 5 differences over 0.3 eV between those cases, r²SCAN+rVV10 had the right sign in 3, and was off by 0.45 eV (55%) on average. One reference was measured in supercritical CO₂, and one is our slope through two measured rates. No barrier of a metal precursor, or on a nitride, was checked. As a rough test of energies, one molecule's ligand exchanges in r²SCAN+rVV10 released this share of a whole cycle's measured heat, which includes the film's condensation: 72% for Al₂O₃. RPBE has no dispersion term, so can put a state that dispersion binds, as it does a large adsorbed molecule, far too high. The methods' agreement is therefore also counted without it."], "members": [{"member": "Al (monomer)", "r²SCAN+rVV10": -1.61, "HSE06-D3(BJ)": -1.57, "rev-vdW-DF2": -1.28, "RPBE": -0.34, "ωB97M-V": -1.59}, {"member": "Ga", "r²SCAN+rVV10": -1.05, "HSE06-D3(BJ)": -0.99, "rev-vdW-DF2": -0.75, "RPBE": 0.18, "ωB97M-V": -1.01}, {"member": "In", "note": "Its own record lists a doubt. In its adsorbed state a bond of the surface's own has already changed.", "r²SCAN+rVV10": -1.07, "HSE06-D3(BJ)": -1.03, "rev-vdW-DF2": -0.8, "RPBE": 0.16}], "agreement": {"margin": 0.03, "all methods but RPBE": {"on_each_member's_sign": {"agree": 3, "disagree": 0}, "on_each_pair's_order": {"agree": 2, "disagree": 0, "too_close_to_tell": 1}}, "all methods": {"on_each_member's_sign": {"agree": 1, "disagree": 2}, "on_each_pair's_order": {"agree": 2, "disagree": 0, "too_close_to_tell": 1}}, "HSE06-D3(BJ) against r²SCAN+rVV10": {"on_each_member's_sign": {"agree": 3, "disagree": 0}, "on_each_pair's_order": {"agree": 2, "disagree": 0, "too_close_to_tell": 1}, "mean_difference": 0.0467, "mean_absolute_difference_as_percent_of_the_mean_size": 3.8, "mean_absolute_difference_in_changes_between_members_as_percent_of_their_mean_size": 3.6}, "rev-vdW-DF2 against r²SCAN+rVV10": {"on_each_member's_sign": {"agree": 3, "disagree": 0}, "on_each_pair's_order": {"agree": 2, "disagree": 0, "too_close_to_tell": 1}, "mean_difference": 0.3, "mean_absolute_difference_as_percent_of_the_mean_size": 24.1, "mean_absolute_difference_in_changes_between_members_as_percent_of_their_mean_size": 10.7}, "ωB97M-V against r²SCAN+rVV10": {"on_each_member's_sign": {"agree": 2, "disagree": 0}, "on_each_pair's_order": {"agree": 1, "disagree": 0}, "mean_difference": 0.03, "mean_absolute_difference_as_percent_of_the_mean_size": 2.3, "mean_absolute_difference_in_changes_between_members_as_percent_of_their_mean_size": 3.6}, "RPBE against r²SCAN+rVV10": {"on_each_member's_sign": {"agree": 1, "disagree": 2}, "on_each_pair's_order": {"agree": 2, "disagree": 0, "too_close_to_tell": 1}, "mean_difference": 1.24, "mean_absolute_difference_as_percent_of_the_mean_size": 100.0, "mean_absolute_difference_in_changes_between_members_as_percent_of_their_mean_size": 7.1}}}, {"quantity": "the reaction energy, in eV", "methods_and_checks": ["Plane-wave PAW DFT on slabs in the DFT code, with no zero-point terms. A learned potential proposed the structures, r²SCAN+rVV10 converged them, and any other method is a single point on those. This sort of step missed our check against measurements. Against 4 measured apparent activation energies, of silanes with silica's OH and of water with Al–CH₃, with zero-point terms added, r²SCAN+rVV10 was off by 0.27 eV on average (31% of their mean size), and too low in 2. On the same structures the error was 0.26 eV (30%) in HSE06-D3(BJ), 0.28 eV (33%) in rev-vdW-DF2, 0.48 eV (56%) in RPBE. Of 5 differences over 0.3 eV between those cases, r²SCAN+rVV10 had the right sign in 3, and was off by 0.45 eV (55%) on average. One reference was measured in supercritical CO₂, and one is our slope through two measured rates. No barrier of a metal precursor, or on a nitride, was checked. As a rough test of energies, one molecule's ligand exchanges in r²SCAN+rVV10 released this share of a whole cycle's measured heat, which includes the film's condensation: 72% for Al₂O₃. RPBE has no dispersion term, so can put a state that dispersion binds, as it does a large adsorbed molecule, far too high. The methods' agreement is therefore also counted without it."], "members": [{"member": "Al (monomer)", "r²SCAN+rVV10": -3.12, "HSE06-D3(BJ)": -3.08, "rev-vdW-DF2": -2.85, "RPBE": -2.36, "ωB97M-V": -3.1}, {"member": "Ga", "r²SCAN+rVV10": -2.14, "HSE06-D3(BJ)": -2.08, "rev-vdW-DF2": -1.89, "RPBE": -1.39, "ωB97M-V": -2.1}, {"member": "In", "note": "Its own record lists a doubt.", "r²SCAN+rVV10": -2.15, "HSE06-D3(BJ)": -2.06, "rev-vdW-DF2": -1.9, "RPBE": -1.36}], "agreement": {"margin": 0.03, "all methods but RPBE": {"on_each_member's_sign": {"agree": 3, "disagree": 0}, "on_each_pair's_order": {"agree": 2, "disagree": 0, "too_close_to_tell": 1}}, "all methods": {"on_each_member's_sign": {"agree": 3, "disagree": 0}, "on_each_pair's_order": {"agree": 2, "disagree": 0, "too_close_to_tell": 1}}, "HSE06-D3(BJ) against r²SCAN+rVV10": {"on_each_member's_sign": {"agree": 3, "disagree": 0}, "on_each_pair's_order": {"agree": 2, "disagree": 0, "too_close_to_tell": 1}, "mean_difference": 0.0633, "mean_absolute_difference_as_percent_of_the_mean_size": 2.6, "mean_absolute_difference_in_changes_between_members_as_percent_of_their_mean_size": 5.1}, "rev-vdW-DF2 against r²SCAN+rVV10": {"on_each_member's_sign": {"agree": 3, "disagree": 0}, "on_each_pair's_order": {"agree": 2, "disagree": 0, "too_close_to_tell": 1}, "mean_difference": 0.257, "mean_absolute_difference_as_percent_of_the_mean_size": 10.4, "mean_absolute_difference_in_changes_between_members_as_percent_of_their_mean_size": 2.0}, "ωB97M-V against r²SCAN+rVV10": {"on_each_member's_sign": {"agree": 2, "disagree": 0}, "on_each_pair's_order": {"agree": 1, "disagree": 0}, "mean_difference": 0.03, "mean_absolute_difference_as_percent_of_the_mean_size": 1.1, "mean_absolute_difference_in_changes_between_members_as_percent_of_their_mean_size": 2.0}, "RPBE against r²SCAN+rVV10": {"on_each_member's_sign": {"agree": 3, "disagree": 0}, "on_each_pair's_order": {"agree": 2, "disagree": 0, "too_close_to_tell": 1}, "mean_difference": 0.767, "mean_absolute_difference_as_percent_of_the_mean_size": 31.0, "mean_absolute_difference_in_changes_between_members_as_percent_of_their_mean_size": 4.1}}}]}